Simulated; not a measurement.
{"formula": "YIrPtGe2", "space_group": "P4/nmm", "property": "electric field gradients and quadrupole couplings", "method": {"name": "r²SCAN", "program": "dft", "known_error": "These runs use's own PAW data, which differ from the ground state's."}, "notes": ["The gradients are for atoms at rest. Vzz is the tensor's principal value of largest size. A coupling is the size of eQVzz/h, for the isotope's tabulated quadrupole moment Q (Stone, IAEA, INDC(NDS)-0833, 2021). A site's number counts its element's sites in the structure's order.", "Spin–orbit coupling is left out, which can move the gradients at and beside Ir and Pt. In our tests it moved some heavy elements' by next to nothing, and Bi's in Bi₂Se₃ by over half.", "We haven't compared a gradient at Pt with measurement, so the known error doesn't cover it."], "caution": "Some of these results are doubtful; see the notes after them.", "structure": {"origin_choice": 2, "cell": {"a": 4.161, "c": 10.406}, "sites": [["Y", "2c", 0.25, 0.25, 0.2444], ["Ir", "2a", 0.75, 0.25, 0], ["Pt", "2c", 0.25, 0.25, 0.638], ["Ge", "2b", 0.75, 0.25, 0.5], ["Ge", "2c", 0.25, 0.25, 0.8714]], "relaxed_in": "r²SCAN", "starting_structure": "a calculated one from the Open Quantum Materials Database"}, "values": {"sites": {"Y": {"Vzz_1e21_V_per_m2": 2.42, "asymmetry": 0.0}, "Ir": {"Vzz_1e21_V_per_m2": 4.5, "asymmetry": 0.0, "Vzz_axis": "along c", "isotope": "191Ir", "quadrupole_coupling_size_MHz": 88.8, "highest_NQR_line_MHz": 44.4}, "Pt": {"Vzz_1e21_V_per_m2": -4.61, "asymmetry": 0.0}, "Ge1": {"Vzz_1e21_V_per_m2": -6.73, "asymmetry": 0.0, "isotope": "73Ge", "quadrupole_coupling_size_MHz": 31.9, "highest_NQR_line_MHz": 5.32}, "Ge2": {"Vzz_1e21_V_per_m2": -3.3, "asymmetry": 0.0, "isotope": "73Ge", "quadrupole_coupling_size_MHz": 15.7, "highest_NQR_line_MHz": 2.61}}}, "ground_state": {"method": "r²SCAN", "program": "dft", "energy_above_hull_meV_per_atom": 0, "magnetic_order": "none"}, "notes_on_the_results": {"notes": ["By Löwdin's projections in the DFT code, Ir's d orbitals hold 8.10 electrons, and dxy + dx²−y² − (dxz + dyz)/2 − dz² is −0.17, with z along the axis of Vzz. These counts move charge from anions to cations, so they compare only between sites with like neighbours, and to about 0.03 electron. A positive imbalance makes Vzz more positive, but uneven p orbitals, which aren't counted, often outweigh it.", "The gradient at Pt is what is left of large parts that cancel.", "The gradient at Ir is less sure than the known error says.", "At Y, Pt, Ge1 and Ge2, a coarser mesh of k-points may change the gradient by up to a quarter, or by 0.04 × 10²¹ V/m² where it is small."]}, "run_times": {"this_property": ["r²SCAN single point with electric field gradients (10 atoms, 2,250 k-points): 68 s on 4 vCPUs (Intel Xeon).", "r²SCAN single point with electric field gradients on a coarser k-mesh as a check (10 atoms, 1,014 k-points): 87 s on 4 vCPUs (Intel Xeon).", "r²SCAN single point (10 atoms, 486 k-points): 24 s on 4 vCPUs (AMD EPYC).", "Together these used 12 vCPU-minutes."]}}